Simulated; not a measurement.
{"formula": "Bi2Mo3O12", "space_group": "P2_1/c", "property": "relaxed structure and ground state", "method": {"name": "r²SCAN+rVV10", "program": "dft", "spin_orbit_shift_from": {"band gap": "r²SCAN+rVV10+SOC", "formation energy": "r²SCAN+rVV10+SOC"}, "in_general": "The crystal is relaxed with density functional theory in a plane-wave PAW code, using r²SCAN+rVV10, with spin. That is r²SCAN, a meta-GGA functional, with the nonlocal rVV10 term for dispersion forces. DFT starts from a learned potential's guess (PET-MAD or PET-OMat) where that lies near the starting structure, and from the starting structure too where the guess goes far. A few collinear magnetic orders are tried wherever a moment survives, and the relaxation keeps the starting symmetry unless such an order lowers it. All this is at 0 K, for perfectly ordered crystals, without zero-point energy, spin–orbit coupling or a Hubbard U.", "caveats": ["The edges weren't searched for, so the gap with spin–orbit coupling may be narrower."]}, "structure": {"cell": {"a": 7.678, "b": 11.364, "c": 11.843, "beta": 115.12}, "sites": [["Bi", "4e", 0.0927, 0.1287, 0.4224], ["Bi", "4e", 0.2659, 0.6329, 0.7607], ["Mo", "4e", 0.0444, 0.6142, 0.4187], ["Mo", "4e", 0.2586, 0.1305, 0.7996], ["Mo", "4e", 0.424, 0.6508, 0.1076], ["O", "4e", 0.0435, 0.2079, 0.7993], ["O", "4e", 0.0613, 0.0526, 0.2408], ["O", "4e", 0.1306, 0.2111, 0.0812], ["O", "4e", 0.1354, 0.5496, 0.5785], ["O", "4e", 0.1535, 0.0556, 0.6569], ["O", "4e", 0.2221, 0.696, 0.1497], ["O", "4e", 0.2337, 0.7068, 0.4336], ["O", "4e", 0.2949, 0.5577, 0.9788], ["O", "4e", 0.3042, 0.0267, 0.9121], ["O", "4e", 0.3777, 0.208, 0.4309], ["O", "4e", 0.4534, 0.0513, 0.2769], ["O", "4e", 0.4863, 0.1842, 0.7959]], "relaxed_in": "r²SCAN+rVV10", "starting_structure": "a calculated one from the Materials Project", "before_relaxation": {"space_group": "P2_1/c", "cell": {"a": 7.695, "b": 11.408, "c": 11.848, "beta": 114.31}, "sites": [["Bi", "4e", 0.093, 0.1293, 0.4224], ["Bi", "4e", 0.2611, 0.6328, 0.7582], ["Mo", "4e", 0.0477, 0.6154, 0.4189], ["Mo", "4e", 0.2594, 0.1318, 0.7952], ["Mo", "4e", 0.4239, 0.6484, 0.1069], ["O", "4e", 0.0471, 0.2075, 0.8012], ["O", "4e", 0.059, 0.0517, 0.2384], ["O", "4e", 0.1244, 0.2119, 0.0769], ["O", "4e", 0.1421, 0.5485, 0.5752], ["O", "4e", 0.1526, 0.0575, 0.6535], ["O", "4e", 0.22, 0.6961, 0.1464], ["O", "4e", 0.2328, 0.7074, 0.4279], ["O", "4e", 0.297, 0.5578, 0.9777], ["O", "4e", 0.3105, 0.0272, 0.9056], ["O", "4e", 0.3785, 0.2068, 0.4307], ["O", "4e", 0.4579, 0.0479, 0.2802], ["O", "4e", 0.4831, 0.1889, 0.7897]]}}, "values": {"volume_Å3_per_atom": 13.76, "density_g_per_cm3": 6.37, "formation_energy_eV_per_atom": -1.946, "cohesive_energy_eV_per_atom": 5.32, "band_gap_eV": 2.75, "least_direct_gap_eV": 2.79, "formation_energy_with_spin_orbit_eV_per_atom": -1.884, "band_gap_with_spin_orbit_eV": 2.6, "magnetic_order": "none"}, "notes_on_the_results": {"notes": ["Relaxed Bi₂Mo₃O₁₂: space group P2_1/c, 68 atoms in the primitive cell, 13.76 Å³ per atom, 6.37 g/cm³", "Neighbours: Bi1 and Bi2 have 8 O at 2.17 to 2.83 Å. Mo1, Mo2 and Mo3 have 5 O (4 at 1.70 to 1.89 and 1 at 2.15 to 2.33 Å) [more O from 2.54 Å]. O1 and O6 have 1 Mo at 1.87 to 1.89 Å and 2 Bi at 2.29 to 2.33 Å. O2 has 1 Mo at 1.85 Å and 2 Bi at 2.23 and 2.58 Å. O3 and O7 have 1 Mo at 1.74 Å and 1 Bi at 2.54 to 2.83 Å (Mo–O–Bi 127 to 130°). O4, O10 and O12 have 2 Mo (1 at 1.87 to 1.88 and 1 at 2.15 to 2.33 Å) and 1 Bi at 2.17 to 2.34 Å. O5 and O8 have 1 Mo at 1.75 to 1.77 Å and 2 Bi at 2.54 to 2.74 Å. O9 has 1 Mo at 1.70 Å. O11 has 1 Mo at 1.72 Å and 1 Bi at 2.50 Å (Mo–O–Bi 136°). The shortest Mo–Mo distance is 3.32 Å, Bi–Mo 3.56 Å and Bi–Bi 3.81 Å.", "DFT ends in this structure from the starting structure. From a learned potential's guess it ends with 28 of the 68 atoms over 0.15 Å from their places here, by up to 0.37 Å for O. That is 93 meV higher for all 68 atoms together.", "Formation energy: −1.946 eV per atom, from rhombohedral Bi (space group R-3m), bcc Mo (space group Im-3m) and O₂ molecules.", "Magnetism: no moments survive from a start with parallel spins.", "Band gap (r²SCAN+rVV10): 2.75 eV, indirect, from a point near k = (0.17, 0, 0.33) to Γ. At their nearest, the two edges' k-points lie 0.29 Å⁻¹ apart. The least direct gap is 2.79 eV, at a point near k = (0.1, 0, 0.34). Here k is in the reciprocal axes of the conventional cell.", "Band gap in r²SCAN+rVV10, with spin–orbit coupling: 2.60 eV, against 2.75 eV without it. The edges weren't searched for, so the gap with it may be narrower. With it the least direct gap is 2.61 eV.", "In r²SCAN+rVV10 the coupling raises the formation energy by 0.062 eV per atom, to −1.884."]}, "run_times": {"this_calculation": ["The learned potential PET-MAD, first guess at the structure, which DFT may not use (68 atoms): 33 s on 4 vCPUs (AMD EPYC).", "r²SCAN+rVV10 single point, 5 runs (68 atoms): from 13 s (8 k-points) to 54 s (48 k-points) on 16 vCPUs, summing to 2.7 min.", "r²SCAN+rVV10 relaxation, 3 runs (68 atoms): from 21 s (12 k-points, 5 steps) to 1.8 min (12 k-points, 11 steps) on 16 vCPUs, summing to 2.9 min.", "r²SCAN+rVV10 single point with band energies, 2 runs (68 atoms, 12 k-points): 25 s (bands at 17 k-points) and 54 s (bands at 59 k-points) on 16 vCPUs (AMD EPYC).", "r²SCAN+rVV10+SOC single point with band energies (68 atoms, 8 k-points, bands at 14 k-points): 85 s on 16 vCPUs (AMD EPYC).", "Together these used 2.3 vCPU-hours."]}}